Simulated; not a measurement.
{"formula": "ScPd", "space_group": "Cmcm", "property": "electric field gradients and quadrupole couplings", "method": {"name": "r²SCAN", "program": "our DFT code", "known_error": "In our tests on 74 crystals, 83 quadrupole couplings of various elements lay typically 10% from the measured ones, and within 25% four times in five, though small ones can be far off."}, "notes": ["The gradients are for atoms at rest. Vzz is the tensor's principal value of largest size. A coupling is the size of eQVzz/h, for the isotope's tabulated quadrupole moment Q (Stone, IAEA, INDC(NDS)-0833, 2021).", "The gradient at Pd is what is left of large parts that cancel. In our repeats of gradients over 0.3 × 10²¹ V/m² that passed our other checks, our DFT code's and VASP's sizes differed by over a quarter at 3 of 36 sites of Pd and 12 of 55 of Pt."], "caution": "Some of these results are doubtful; see the notes after them.", "structure": {"cell": {"a": 3.36, "b": 9.853, "c": 4.489}, "sites": [["Sc", "4c", 0, 0.1374, 0.25], ["Pd", "4c", 0, 0.4107, 0.25]], "relaxed_in": "r²SCAN", "starting_structure": "a guess, made by putting other elements into another crystal's structure, and relaxing or resizing it with learned potentials"}, "values": {"sites": {"Sc": {"Vzz_1e21_V_per_m2": -0.57, "asymmetry": 0.5, "Vzz_axis": "along c", "isotope": "45Sc", "quadrupole_coupling_size_MHz": 3.04, "highest_NQR_line_MHz": 0.635}, "Pd": {"Vzz_1e21_V_per_m2": -7.62, "asymmetry": 0.57, "isotope": "105Pd", "quadrupole_coupling_size_MHz": 122, "highest_NQR_line_MHz": 34.6}}}, "ground_state": {"method": "r²SCAN", "program": "our DFT code", "energy_above_hull_meV_per_atom": 35, "magnetic_order": "none"}, "notes_on_the_results": {"notes": ["At Pd, a coarser mesh of k-points may change the gradient by up to a quarter, or by 0.04 × 10²¹ V/m² where it is small.", "The remaining notes are on the crystal's structure and ground state.", "The crystal lies 35 meV per atom above another structure of this formula, a measured one (COD 1523179) in space group Pm-3m."]}, "run_times": {"this_property": ["Our DFT code, r²SCAN single point with electric field gradients, 2 runs (4 atoms): 9 s (5,346 k-points) and 37 s (13,824 k-points) on 16 vCPUs (Intel Xeon)."]}}